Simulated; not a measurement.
{"series": "Decomposition of M(CH3O)(MeCp)2(CH3) in the gas", "what_changes": "the metal M", "about": "These values are gathered from the members' own records, and the series may have further members that aren't given here. A pair of members is compared in the methods that have both. The methods disagree on it if two put it in opposite orders, each by more than any stated margin, and it's otherwise too close to tell if one is within that margin. Signs are counted likewise. A percentage is null where the mean size is within the margin. Agreement between methods doesn't show that they're right.", "quantities": [{"quantity": "log10 of the forward rate per second of the first step of decomposition, or of a ceiling on it, at 300 °C", "methods_and_checks": ["Single points in Gaussian bases in the DFT code, on PBE0-D3(BJ) structures, for the single steps that a search with the learned potential OrbMol-v2 found likeliest. Saddles have transition-state theory's rates, and bonds that break without one a ceiling, from rejoining at every collision. The rates are for 10 Pa of the vapour in 100 Pa of N2, and are forward ones alone, so less is lost where the products rejoin. Surfaces, chains and routes of several steps aren't counted, and can be far faster. Against 5 measured rates of silanes' and aluminium alkyls' eliminations at high pressure, the rates were off by a mean factor of 18.1 in ωB97M-V, 19.8 in PBE0-D3(BJ) and 86.0 in r²SCAN-D4. As free-energy barriers, in ωB97M-V, 8 differences between them of over 0.2 eV (0.68 on average) were 29% off, and 100% had the right sign. So ωB97M-V missed our pass mark (tenfold, with differences under 50% off and 85% right in sign). No transition metal's rate was checked, nor the slowing at low pressure."], "members": [{"member": "Zr(CH3O)(MeCp)2(CH3)", "note": "In ωB97M-V at 300 °C the fastest is Zr(CH3O)(MeCp)2(CH3) → Zr(HCHO)(MeCp)2 + CH4, which has the rate of its saddle. It's for single molecules, with no oligomer counted.", "ωB97M-V": -1.5, "PBE0-D3(BJ)": 0.2, "r²SCAN-D4": 0.6, "ωB97M(2)": -0.9}, {"member": "Hf(CH3O)(MeCp)2(CH3)", "note": "In ωB97M-V at 300 °C the fastest is Hf(CH3O)(MeCp)2(CH3) → Hf(HCHO)(MeCp)2 + CH4, which has the rate of its saddle. It's for single molecules, with no oligomer counted.", "ωB97M-V": -3.2, "PBE0-D3(BJ)": -1.6, "r²SCAN-D4": -1.2, "ωB97M(2)": -2.4}], "agreement": {"margin": 0.5, "all methods": {"on_each_member's_sign": {"agree": 1, "disagree": 1}, "on_each_pair's_order": {"agree": 1, "disagree": 0}}, "PBE0-D3(BJ) against ωB97M-V": {"on_each_member's_sign": {"agree": 1, "disagree": 0, "too_close_to_tell": 1}, "on_each_pair's_order": {"agree": 1, "disagree": 0}, "mean_difference": 1.65, "mean_absolute_difference_as_percent_of_the_mean_size": 70.2, "mean_absolute_difference_in_changes_between_members_as_percent_of_their_mean_size": 5.9}, "r²SCAN-D4 against ωB97M-V": {"on_each_member's_sign": {"agree": 1, "disagree": 1}, "on_each_pair's_order": {"agree": 1, "disagree": 0}, "mean_difference": 2.05, "mean_absolute_difference_as_percent_of_the_mean_size": 87.2, "mean_absolute_difference_in_changes_between_members_as_percent_of_their_mean_size": 5.9}, "ωB97M(2) against ωB97M-V": {"on_each_member's_sign": {"agree": 2, "disagree": 0}, "on_each_pair's_order": {"agree": 1, "disagree": 0}, "mean_difference": 0.7, "mean_absolute_difference_as_percent_of_the_mean_size": 29.8, "mean_absolute_difference_in_changes_between_members_as_percent_of_their_mean_size": 11.8}}}]}